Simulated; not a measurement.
{"formula": "Sn(SeO3)2", "space_group": "Pa-3", "property": "lattice thermal conductivity", "of": {"temperature_K": 300}, "method": {"name": "the phonons' Boltzmann equation with three-phonon, four-phonon and isotope scattering, and wave-like tunnelling between branches, on forces from r²SCAN", "program": "The DFT code, phono3py 4.13 and FourPhonon 1.3, with our own scripts for the force constants", "known_error": "In our tests near 300 K, some in PBEsol, crystals that were too anharmonic for this method or had imaginary modes came out at 0.3 to 4 times the measured value."}, "notes": ["The crystal is taken as perfectly ordered, and any mixing of its elements on one kind of site, as in a solid solution, would usually lower the conductivity, and greatly if their masses differ widely.", "Wavevectors q are in the reciprocal axes of the conventional cell.", "The values leave out spin–orbit coupling.", "The remaining notes are on the crystal's structure and ground state.", "The gap in r²SCAN is typically 20 to 30% too narrow, by our tests."], "caution": "Some of these results are doubtful; see the notes after them.", "values": {"conductivity_W_per_m_K": null}, "structure": {"cell": {"a": 8.226}, "sites": [["Sn", "4a", 0, 0, 0], ["Se", "8c", 0.3332, 0.3332, 0.3332], ["O", "24d", 0.0332, 0.7446, 0.465]], "relaxed_in": "r²SCAN", "starting_structure": "a calculated one from the Materials Project"}, "ground_state": {"method": "r²SCAN", "program": "dft", "energy_above_hull_meV_per_atom": 0, "magnetic_order": "none"}, "notes_on_the_results": {"notes": ["The conductivity isn't settled, since at 300 K the calculated widths of its phonons are on average 9.7% of their frequencies, and we trust this perturbation theory only up to 8%. Without four-phonon scattering, whose calculated rates are unsure once they are so high, the mean width would be 4.4%. The fitted force constants give no imaginary phonon.", "The solution itself came to 1.06 W/(m K), as a mean over directions. That and the figures below may be far off, and count as no values. In our tests, crystals that were too anharmonic mostly came out at 0.4 to 0.9 times their measured conductivities, but CuI at 4 times. The force constants were fitted to the forces in 40 randomly displaced supercells, with Born charges found by perturbation theory with r²SCAN.", "The heat capacity is 1.99 MJ/(m³ K). In displacements as large as classical thermal motion's, the cubic forces are 15% of the harmonic ones. The strongest bonds set that figure, which says little of a loosely held atom. Over all the modes, most of which carry little heat, the phonons' widths are on average 9.7% of their frequencies, and would be 4.4% without four-phonon scattering. Four-phonon collisions make 41% of the scattering of those that carry the heat.", "Half of the heat is carried by phonons below 52 cm⁻¹, and nine tenths below 255, in a spectrum that reaches 873 and whose widest gap runs from 306 to 429. Half is carried by free paths of over 2.0 nm, in modes that hold 2.4% of the heat capacity. Half is carried by phonons that are faster than 1.7 km/s, and half by those that live longer than 1.2 ps. These medians follow whichever modes still carry the heat, so more scattering can raise them.", "By frequency, in steps of 50 cm⁻¹ from zero, the shares of the heat are 48, 15, 9, 8, 9, 4, 0, 0 and 2%, with 5% above 450. By branch, counted from the lowest at each wavevector, the first 6 carry 6, 8, 23, 8, 7 and 3%, and the other 102 together 44%.", "These are the 8 modes with the largest shares of the heat on this mesh of 125 wavevectors, each with its number of equivalent wavevectors, its frequency, speed and lifetime, and their joint share: branch 3 at q = (1/5, 0, 0), ×6, 29 cm⁻¹, 3.4 km/s, 7.4 ps, 10.7%; branch 2 at q = (1/5, 0, 0), ×6, 25 cm⁻¹, 3.0 km/s, 6.4 ps, 7.3%; branch 3 at q = (2/5, 0, 1/5), ×12, 36 cm⁻¹, 2.9 km/s, 2.6 ps, 3.7%; branch 5 at q = (1/5, 1/5, 0), ×12, 47 cm⁻¹, 2.6 km/s, 2.3 ps, 3.4%; branch 3 at q = (2/5, 1/5, 0), ×12, 34 cm⁻¹, 2.5 km/s, 3.0 ps, 3.2%; branch 1 at q = (1/5, 0, 0), ×6, 24 cm⁻¹, 2.8 km/s, 3.2 ps, 3.2%; branch 3 at q = (2/5, 1/5, 1/5), ×24, 43 cm⁻¹, 1.6 km/s, 3.5 ps, 2.9%; branch 4 at q = (2/5, 1/5, 1/5), ×24, 48 cm⁻¹, 1.6 km/s, 3.1 ps, 2.8%. The modes nearest Γ also stand for the longer waves that the mesh misses, so their shares, and those of the lowest frequencies, depend on the mesh. The four-phonon rates are sampled at random, so the lifetime and share of a mode that is scattered mostly that way can be far off.", "It would be 56% higher without four-phonon scattering, the same with one isotope of each element, and 1% higher by relaxation times. Tunnelling between modes gives 51% of it, or 0.54 W/(m K), which is left out of the shares of the heat above. Our own correction for the longest sound waves, which phono3py's mesh samples poorly, gives 6% of the conductivity. In grains of 100 nm, whose walls scatter every phonon, it is 1.02 W/(m K), or 96% as much. Of the heat in those grains, tunnelling aside, half is carried below 56 cm⁻¹ and nine tenths below 260, and the lowest three branches carry 34%. Tunnelling isn't calculated again for the mean values without four-phonon scattering, with one isotope of each element and in grains, but is held at 0.54 W/(m K).", "By the fitted force constants, the lowest optical mode at Γ is 42 cm⁻¹, with 80% of its kinetic energy on O and 20% on Se; and the lowest mode of the waves that double the cell, at M, is 27 cm⁻¹, with 42% of its kinetic energy on O, 29% on Se and 28% on Sn. Under 40 cm⁻¹ the fit can be off by tens of cm⁻¹, and can hide a weak instability.", "At 300 K its phonons are strongly damped. Heat then also shifts their frequencies, which is left out, and can change the value by a third or more.", "A separate calculation of its harmonic spectrum, by frozen waves, found no imaginary mode at its own wavevectors."]}, "run_times": {"this_property": ["Drawing of randomly displaced supercells: 3 s on 4 vCPUs (AMD EPYC).", "r²SCAN single point, 44 runs: from 17 s (108 atoms, 4 k-points) to 57 s (144 atoms, 4 k-points) on 16 vCPUs (AMD EPYC), summing to 22 min.", "r²SCAN DFPT permittivity and Born charges with their ground state (36 atoms, 3×3×3 k-mesh, further k-points of its own for the field's response): 24 s on 16 vCPUs (AMD EPYC).", "phono3py and FourPhonon, phonon Boltzmann transport with three-phonon scattering and randomly sampled four-phonon processes, after a fit of force constants to given forces (36 atoms, 125 three-phonon q-points): 99 s on 16 vCPUs (AMD EPYC).", "Together these used 6.5 vCPU-hours."]}}